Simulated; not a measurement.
{"formula": "Zn3BeSe4", "space_group": "I-42m", "property": "band gap", "method": {"name": "HSE06, without phonons or spin–orbit coupling, but for the values that name the coupling", "program": "dft", "known_error": "In our tests on 150 semiconductors to which it gave 1 to 4 eV, HSE06 missed the measured gap by 0.3 eV on average, and was up to about 1 eV too narrow in ionic ones."}, "notes": ["The change that spin–orbit coupling makes to the gap is from HSE06 made self-consistent with it.", "In our tests on 16 gaps under 4 eV, HSE06 with the coupling was 0.2 eV narrower than measured on average, and it can be 1 eV narrower in an ionic crystal."], "values": {"band_gap_eV": 2.98, "gap_type": "direct", "valence_top_at": "Γ", "conduction_bottom_at": "Γ", "least_direct_gap_eV": 2.98, "band_gap_with_spin_orbit_eV": 2.84, "least_direct_gap_with_spin_orbit_eV": 2.84}, "structure": {"cell": {"a": 5.542, "c": 11.049}, "sites": [["Zn", "2a", 0, 0, 0], ["Zn", "4d", 0, 0.5, 0.25], ["Be", "2b", 0, 0, 0.5], ["Se", "8i", 0.2342, 0.2342, 0.3815]], "relaxed_in": "r²SCAN", "starting_structure": "a calculated one from the Alexandria database"}, "ground_state": {"method": "r²SCAN", "program": "dft", "energy_above_hull_meV_per_atom": 10, "band_gap_eV": 2.47, "magnetic_order": "none"}, "run_times": {"this_property": ["HSE06 single point (8 atoms, 75 k-points): 63 s on 16 vCPUs (Intel Xeon).", "r²SCAN+SOC single point with band energies (8 atoms, 32 k-points, with a search for the band edges): 39 s on 16 vCPUs (Intel Xeon).", "HSE06+SOC single point (8 atoms, 75 k-points): 3.0 min on 16 vCPUs (AMD EPYC).", "Together these used 75 vCPU-minutes."]}}